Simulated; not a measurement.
{"formula": "Ca2Mg2As3", "space_group": "C2/m", "property": "effective masses", "method": {"name": "r²SCAN without spin–orbit coupling or phonons, as the bare bands' conductivity masses, averaged over each edge's carriers at 300 K", "program": "The DFT code and BoltzTraP2 26.3.1", "known_error": "In our tests against HSE06 with spin–orbit coupling, r²SCAN's mean masses were 8% off for the electrons of 12 semiconductors and 13% off for the holes of nine, which were mostly too light."}, "notes": ["A carrier's mass is the harmonic mean over directions.", "The distance to the next band is the least at one k-point, among the states within 0.1 eV of the edge.", "Coordinates of k are in the reciprocal axes of the conventional cell."], "values": {"electron_mass_mₑ": 0.55, "electron_masses_by_direction_mₑ": {"at 17° from the normal to the bc plane": 0.28, "along b": 0.58, "at 17° from c": 3.8}, "electron_density_of_states_mass_mₑ": 0.8, "effective_density_of_conduction_states_at_300_K_per_cm3": 1.8e+19, "conduction_bottom_at": "zone-boundary point k = (1, 0, −0.5)", "distance_to_the_next_conduction_band_eV": 0.75, "hole_mass_mₑ": 0.52, "hole_masses_by_direction_mₑ": {"along b": 0.22, "at 2° from c": 1.1, "at 2° from the normal to the bc plane": 3.0}, "hole_density_of_states_mass_mₑ": 0.94, "effective_density_of_valence_states_at_300_K_per_cm3": 2.3e+19, "valence_top_at": "zone-boundary point k = (1, 0, 0)", "distance_to_the_next_valence_band_eV": 0.42}, "structure": {"cell": {"a": 15.812, "b": 4.328, "c": 11.949, "beta": 125.87}, "sites": [["Ca", "4i", 0.1178, 0, 0.4683], ["Ca", "4i", 0.2314, 0, 0.8289], ["Mg", "4i", 0.0876, 0, 0.1591], ["Mg", "4i", 0.4527, 0, 0.1828], ["As", "4i", 0.1261, 0, 0.9732], ["As", "4i", 0.3456, 0, 0.6874], ["As", "4i", 0.4174, 0, 0.3791]], "relaxed_in": "r²SCAN", "starting_structure": "a calculated one from the Alexandria database"}, "ground_state": {"method": "r²SCAN", "program": "dft", "energy_above_hull_meV_per_atom": 45, "magnetic_order": "none"}, "notes_on_the_results": {"notes": ["The remaining notes are on the crystal's structure and ground state.", "At its size, the gap in r²SCAN is typically 20 to 40% too narrow, by our tests, and can be under half the real one."]}, "run_times": {"this_property": ["r²SCAN single point with band energies, 6 runs (14 atoms, 81 k-points): from 13 s (bands at 56 k-points) to 27 s (bands at 320 k-points) on 16 vCPUs (AMD EPYC), summing to 1.9 min.", "BoltzTraP2, band interpolation and Boltzmann transport (14 atoms, 4 bands, 639 irreducible k-points): 28 s on 4 vCPUs (AMD EPYC).", "Together these used 33 vCPU-minutes."]}}